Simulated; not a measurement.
{"formula": "Sc3MnSi3", "space_group": "C2/m", "property": "relaxed structure and formation energy", "method": {"name": "r²SCAN", "program": "dft", "known_error": "On magnetic metals in our tests, it missed measured formation enthalpies by 0.08 eV per atom and volumes by 2% on average. Its competing phases and elements may have used any of our builds. Put on one zero, their energies agreed within 0.13 meV per atom in nine of ten, but about one magnetic run in fifty ended in another state."}, "notes": ["A learned potential took the relaxation's first steps, and DFT finished it. No distortion of lower symmetry was looked for, except any that an order of spins or orbitals brings, so the crystal may be unstable against one.", "The hull is built from a list of measured and predicted phases of these elements, in the same method. Most of those were relaxed by a learned potential and then loosely by DFT, which in a few left the potential's cell as it was.", "In our tests the cohesive energies of 22 transition metals missed by 0.4 eV per atom on average, and a compound carries its elements' errors in proportion.", "The states at the Fermi level are averaged over about 0.1 eV.", "A label such as Sc1 counts that element's sites, in the structure's order.", "The formation energy is relative to hcp Sc (ferromagnetic in r²SCAN, unlike the real metal; the moments lower that metal by about 40 meV per Sc atom), antiferromagnetic δ-Mn (lower in r²SCAN than its usual form) and diamond Si.", "Our list of phases has no other structure of this formula, so none was compared.", "r²SCAN can give a metal moments that are too large, or that the real one lacks, and can choose the wrong order."], "structure": {"cell": {"a": 10.089, "b": 3.996, "c": 12.872, "beta": 109.87}, "sites": [["Sc", "4i", 0.0172, 0, 0.3757], ["Sc", "4i", 0.1042, 0, 0.9227], ["Sc", "4i", 0.2398, 0, 0.2272], ["Mn", "4i", 0.2586, 0, 0.5925], ["Si", "4i", 0.3746, 0, 0.4542], ["Si", "4i", 0.386, 0, 0.9246], ["Si", "4i", 0.4652, 0, 0.7676]], "relaxed_in": "r²SCAN", "before_relaxation": {"source": "a guess, made by putting other elements into another crystal's structure, and relaxing or resizing it with learned potentials", "space_group": "C2/m", "cell": {"a": 10.077, "b": 3.976, "c": 12.864, "beta": 110.14}, "sites": [["Sc", "4i", 0.0171, 0, 0.376], ["Sc", "4i", 0.1044, 0, 0.9224], ["Sc", "4i", 0.24, 0, 0.2261], ["Mn", "4i", 0.2597, 0, 0.5896], ["Si", "4i", 0.3732, 0, 0.4526], ["Si", "4i", 0.3853, 0, 0.9249], ["Si", "4i", 0.4642, 0, 0.767]]}}, "values": {"formation_energy_eV_per_atom": -0.777, "energy_above_hull_meV_per_atom": 10, "cohesive_energy_eV_per_atom": 4.97, "band_gap_eV": 0.0, "states_at_fermi_level_per_eV_per_atom": 0.56, "unenhanced_sommerfeld_coefficient_mJ_per_K2_per_mol_of_atoms": 1.32, "density_g_per_cm3": 3.73, "volume_Å3_per_atom": 17.43, "magnetic_order": "antiferromagnetic", "kind_of_order_is_decided_in_this_method": true, "net_moment_μB_per_formula_unit": 0.0, "dimensions_of_bonding": 3, "is_polar": false, "nearest_neighbours_Å": {"Mn–Si": 2.37, "Si–Si": 2.4, "Sc–Si": 2.77}, "neighbours": {"Sc1": "6 Si (2 at 2.77, 2 at 2.84 and 2 at 2.89 Å), 4 Mn (2 at 2.94, 1 at 2.95 and 1 at 3.02 Å) and 5 Sc at 3.33 to 3.61 Å [1 more Si at 3.40 Å]", "Sc2": "7 Si at 2.78 to 2.98 Å and 8 Sc at 3.35 to 3.69 Å", "Sc3": "6 Si at 2.77 to 2.95 Å, 2 Mn at 3.06 Å and 7 Sc at 3.35 to 3.69 Å", "Mn": "4 Si (2 at 2.37, 1 at 2.44 and 1 at 2.50 Å), 6 Sc at 2.94 to 3.06 Å and 2 Mn at 3.07 Å", "Si1": "3 Mn (2 at 2.37 and 1 at 2.44 Å), 1 Si at 2.40 Å and 5 Sc (1 at 2.77, 2 at 2.84 and 2 at 2.89 Å)", "Si2": "2 Si at 2.41 and 2.45 Å (100° apart) and 7 Sc (4 at 2.78, 1 at 2.83 and 2 at 2.98 Å)", "Si3": "1 Si at 2.41 Å, 1 Mn at 2.50 Å and 7 Sc at 2.77 to 2.95 Å"}, "lowest_mixture_of_other_formulas": [{"formula": "Sc2MnSi2", "space_group": "C2/m", "share_of_atoms": 0.714, "formation_energy_eV_per_atom": -0.754, "structure_is_by_analogy": true}, {"formula": "ScSi", "space_group": "Cmcm", "share_of_atoms": 0.286, "formation_energy_eV_per_atom": -0.87, "structure_is_from": "the Materials Project"}], "energy_above_that_mixture_meV_per_atom": 10}, "notes_on_the_results": {"notes": ["The relaxed crystal is itself among the listed phases, one built by analogy with a form of Sc₃NiSi₃."]}, "run_times": {"relaxation_and_ground_state": ["The learned potential PET-OMat, first guess at the structure, which DFT may not use (14 atoms): 13 s on 4 vCPUs (AMD EPYC).", "r²SCAN single point (14 atoms, 36 k-points, spin-polarised): 18 s on 4 vCPUs (AMD EPYC).", "r²SCAN relaxation (14 atoms, 200 k-points, spin-polarised, 7 steps): 57 s on 16 vCPUs (AMD EPYC).", "r²SCAN single point, 19 runs: from 8 s (14 atoms, 200 k-points, light settings) to 58 s (28 atoms, 120 k-points, spin-polarised, light settings) on 16 vCPUs (AMD EPYC), summing to 9.5 min.", "r²SCAN relaxation, 3 runs (6 steps): from 16 s (14 atoms, 180 k-points) to 50 s (14 atoms, 180 k-points, spin-polarised) on 16 vCPUs (AMD EPYC), summing to 1.8 min.", "r²SCAN single point with band energies (28 atoms, 240 k-points, bands at 138 k-points, spin-polarised): 2.7 min on 16 vCPUs (AMD EPYC).", "Together these used 4.0 vCPU-hours."]}}